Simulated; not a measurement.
{"formula": "Rh2PtSn", "space_group": "P4/mmm", "property": "relaxed structure and formation energy", "method": {"name": "r²SCAN", "program": "our DFT code", "known_error": "On alloys and other crystals with few anions or none in our tests, it missed measured formation enthalpies by 0.05 eV per atom and volumes by 1.5% on average. Its competing phases and elements may have used any of our builds. Put on one zero, their energies agreed within 0.13 meV per atom in nine of ten, but about one magnetic run in fifty ended in another state."}, "notes": ["A learned potential took the relaxation's first steps, and DFT finished it. No distortion of lower symmetry was looked for, except any that an order of spins or orbitals brings, so the crystal may be unstable against one.", "The values with spin–orbit coupling rest on a further run, with no atom moved. All the others leave it out. In our tests on six compounds, our DFT code and VASP differed by 0.01 eV per atom on average in the coupling's effect on the formation energy.", "The hull is built from a list of measured and predicted phases of these elements, in the same method. Most of those were relaxed by a learned potential and then loosely by DFT, which in a few left the potential's cell as it was.", "In our tests the cohesive energies of 22 transition metals missed by 0.4 eV per atom on average, and a compound carries its elements' errors in proportion.", "The states at the Fermi level are averaged over about 0.1 eV.", "The formation energy is relative to fcc Rh, fcc Pt and grey Sn.", "Our list of phases has no other structure of this formula, so none was compared.", "r²SCAN puts grey tin, the reference for Sn, about 0.1 eV per atom too far below white tin, the metal (against the real difference in Mehl et al., arXiv:2010.07168). So a metal's formation energy can be about 0.1 eV too high for each Sn atom, as our fit to measured intermetallics also finds, with a wide scatter. That changes its energy above the hull only where elemental Sn is a competing phase."], "values": {"formation_energy_eV_per_atom": -0.331, "energy_above_hull_meV_per_atom": 6, "cohesive_energy_eV_per_atom": 5.29, "band_gap_eV": 0.0, "states_at_fermi_level_per_eV_per_atom": 0.73, "unenhanced_sommerfeld_coefficient_mJ_per_K2_per_mol_of_atoms": 1.72, "density_g_per_cm3": 13.95, "volume_Å3_per_atom": 15.46, "magnetic_order": "none", "formation_energy_with_spin_orbit_eV_per_atom": -0.32, "band_gap_with_spin_orbit_eV": 0.0, "states_at_fermi_level_with_spin_orbit_per_eV_per_atom": 0.77, "dimensions_of_bonding": 3, "is_polar": false, "nearest_neighbours_Å": {"Rh–Pt": 2.78, "Rh–Sn": 2.78}, "neighbours": {"Rh": "4 Pt at 2.78 Å, 4 Sn at 2.78 Å and 4 Rh at 2.83 Å [cuboctahedron]", "Pt": "8 Rh at 2.78 Å and 4 Sn at 2.83 Å [cuboctahedron]", "Sn": "8 Rh at 2.78 Å and 4 Pt at 2.83 Å [cuboctahedron]"}, "shortest_distances_of_other_pairs_Å": {"Pt–Pt": 3.86, "Sn–Sn": 3.86}, "lowest_mixture_of_other_formulas": [{"formula": "Rh3Sn", "space_group": "I4/mmm", "share_of_atoms": 0.5, "formation_energy_eV_per_atom": -0.289, "structure_is_from": "our own calculations"}, {"formula": "Pt2RhSn", "space_group": "P4/mmm", "share_of_atoms": 0.5, "formation_energy_eV_per_atom": -0.384, "structure_is_from": "OQMD"}], "energy_above_that_mixture_meV_per_atom": 6}, "structure": {"cell": {"a": 4.003, "c": 3.86}, "sites": [["Rh", "2e", 0, 0.5, 0.5], ["Pt", "1a", 0, 0, 0], ["Sn", "1c", 0.5, 0.5, 0]], "relaxed_in": "r²SCAN", "before_relaxation": {"source": "a calculated one from the Alexandria database", "space_group": "P4/mmm", "cell": {"a": 4.043, "c": 3.888}, "sites": [["Rh", "2e", 0, 0.5, 0.5], ["Pt", "1a", 0, 0, 0], ["Sn", "1c", 0.5, 0.5, 0]]}}, "notes_on_the_results": {"notes": ["The relaxed crystal is itself among the listed phases, one from Alexandria.", "No lower state came from starting with parallel or opposed spins."]}, "run_times": {"relaxation_and_ground_state": ["The learned potential PET-MAD, first guess at the structure, which DFT may not use (4 atoms): 12 s on 4 vCPUs (AMD EPYC).", "Our DFT code, r²SCAN single point, 13 runs: from 5 s (4 atoms, 490 k-points, light settings) to 17 s (8 atoms, 250 k-points, spin-polarised, light settings) on 4 vCPUs (AMD EPYC), summing to 1.9 min.", "Our DFT code, r²SCAN relaxation (4 atoms, 588 k-points, 5 steps): 11 s on 4 vCPUs (AMD EPYC).", "Our DFT code, r²SCAN relaxation (4 atoms, 3,528 k-points, 5 steps): 13 s on 16 vCPUs (AMD EPYC).", "Our DFT code, r²SCAN single point with band energies (4 atoms, 686 k-points, bands at 307 k-points): 11 s on 4 vCPUs (AMD EPYC).", "Our DFT code, r²SCAN single point with density of states (4 atoms, 2,304 k-points): 15 s on 4 vCPUs (AMD EPYC).", "Our DFT code, r²SCAN+SOC single point with density of states (4 atoms, 2,304 k-points): 19 s on 16 vCPUs (AMD EPYC).", "Together these used 20 vCPU-minutes."]}}